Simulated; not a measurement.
{"formula": "K2BaPbBi2", "space_group": "Pmc2_1", "property": "electric field gradients and quadrupole couplings", "method": {"name": "r²SCAN+rVV10", "program": "dft", "known_error": "In our tests on 74 crystals, 83 quadrupole couplings of various elements lay typically 10% from the measured ones, and within 25% four times in five, though small ones can be far off."}, "notes": ["The gradients are for atoms at rest. Vzz is the tensor's principal value of largest size. A coupling is the size of eQVzz/h, for the isotope's tabulated quadrupole moment Q (Stone, IAEA, INDC(NDS)-0833, 2021, and for Bi arXiv:2503.19488). A site's number counts its element's sites in the structure's order. The gradients are calculated with harder PAW data than usual, which can change the gradients at elements other than Bi by about a tenth.", "Spin–orbit coupling is left out, which can move the gradients at and beside Pb and Bi. In our tests it moved some heavy elements' by next to nothing, and Bi's in Bi₂Se₃ by over half.", "The remaining notes are on the crystal's structure and ground state.", "Without spin–orbit coupling, the gap in r²SCAN+rVV10 of a compound of Pb, Bi or Po can be far wider than the real one, as it is in PbTe and Bi₂Te₃.", "With spin–orbit coupling a gap in r²SCAN+rVV10 is usually too narrow, so it needn't be nearer the real one than the gap without."], "structure": {"cell": {"a": 5, "b": 10.104, "c": 9.482}, "sites": [["K", "2a", 0, 0.1883, 0], ["K", "2b", 0.5, 0.0806, 0.3253], ["Ba", "2a", 0, 0.4333, 0.4106], ["Pb", "2b", 0.5, 0.2981, 0.7426], ["Bi", "2a", 0, 0.144, 0.6085], ["Bi", "2b", 0.5, 0.4144, 0.1271]], "relaxed_in": "r²SCAN+rVV10", "starting_structure": "a calculated one from the Alexandria database"}, "values": {"sites": {"K1": {"Vzz_1e21_V_per_m2": -1.1, "asymmetry": 0.38, "isotope": "39K", "quadrupole_coupling_size_MHz": 1.61, "highest_NQR_line_MHz": 0.822}, "K2": {"Vzz_1e21_V_per_m2": 1.27, "asymmetry": 0.3, "isotope": "39K", "quadrupole_coupling_size_MHz": 1.85, "highest_NQR_line_MHz": 0.936}, "Ba": {"Vzz_1e21_V_per_m2": 9.01, "asymmetry": 0.07, "isotope": "137Ba", "quadrupole_coupling_size_MHz": 51.4, "highest_NQR_line_MHz": 25.7}, "Pb": {"Vzz_1e21_V_per_m2": -16.8, "asymmetry": 0.7}, "Bi1": {"Vzz_1e21_V_per_m2": -48.7, "asymmetry": 0.58, "Vzz_axis": "at 90° to its shortest bond (to Pb)", "isotope": "209Bi", "quadrupole_coupling_size_MHz": 497, "highest_NQR_line_MHz": 80.6}, "Bi2": {"Vzz_1e21_V_per_m2": 71.2, "asymmetry": 0.27, "Vzz_axis": "towards a neighbouring Pb", "isotope": "209Bi", "quadrupole_coupling_size_MHz": 727, "highest_NQR_line_MHz": 120}}}, "ground_state": {"method": "r²SCAN+rVV10", "program": "dft", "energy_above_hull_meV_per_atom": 12, "magnetic_order": "none"}, "notes_on_the_results": {"notes": ["By Löwdin's projections, Bi1's p orbital along the axis of Vzz holds 1.53 electrons, and the two across it 1.23 each on average; Bi2's p orbital along the axis of Vzz holds 1.07 electrons, and the two across it 1.42 each on average. These counts move charge from anions to cations, so they compare only between sites with like neighbours, and to about 0.03 electron. In our tests such counts followed large changes of a gradient, but not always those of about 10%.", "The remaining notes are on the crystal's structure and ground state.", "Spin–orbit coupling takes the ground state's density of states at the Fermi level from 0.00 to 0.06 per eV per atom."]}, "run_times": {"this_property": ["r²SCAN+rVV10 single point with electric field gradients (12 atoms, 90 k-points, 800 eV cutoff): 5.4 min on 4 vCPUs (Intel Xeon).", "r²SCAN+rVV10 single point (12 atoms, 90 k-points): 71 s on 4 vCPUs (Intel Xeon).", "Together these used 26 vCPU-minutes."]}}